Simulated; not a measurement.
{"formula": "MnSnCl4", "space_group": "Pmn2_1", "property": "one free layer's structure and bands, and the energy to peel it off the crystal", "method": {"name": "r²SCAN+U+rVV10 (U = 1.7 eV on Mn), with HSE06 for the gap that is marked so", "program": "dft", "known_error": "Layers with moments or a Hubbard U are all but untested against measurement, and in our tests of r²SCAN+rVV10 on others its exfoliation energies lay within the wide scatter of measurements for three crystals and 35% under the one measurement for a fourth, the gaps of 11 monolayers were on average a fifth narrower than tunnelling spectra give on a substrate (which itself narrows them), and the ionisation energies of three dichalcogenides were within 0.15 eV of the usual values on a substrate, so that with the narrow gaps their affinities came out 0.4 to 0.6 eV too large, while wide-gap BN's ionisation energy was 1.5 eV too small. Those tests were all without HSE06."}, "notes": ["The gap is called direct or indirect in the zone of the layer's magnetic cell.", "Here k is in the reciprocal vectors of the layer's cell.", "The layer's gap and levels depend on the Hubbard U, and on the program: in our tests on three such layers, two programs' gaps differed by 0.03 to 0.5 eV.", "The layer's other figures leave out spin–orbit coupling.", "The free layer keeps the order of spins that it has within the crystal, and no other was tried.", "The layer was relaxed with about 14 Å of vacuum between its images, keeping its symmetry, and wasn't tested for distortions or unstable vibrations. Its cell is converged to about 0.3% by its stress, with any steps made between relaxations in fixed cells.", "The space group and the ground state are the bulk crystal's, as are the sizes of the errors in the later notes, though their warnings about the method hold for the layer too.", "The remaining notes are on the crystal's structure and ground state.", "In our tests on five chlorides and bromides, the gap in r²SCAN with a U was up to 1.5 eV too narrow.", "r²SCAN+U+rVV10 can choose the wrong magnetic order, or give one to a crystal that really has none."], "caution": "Some of these results are doubtful; see the notes after them.", "structure": {"free_layer": {"layer_group_in_its_standard_setting": "p11m", "cell": {"a": 8.805, "b": 8.708, "gamma": 109.9}, "columns": ["element", "x", "y", "height_Å", "moment_within_its_sphere_μB"], "atoms": [["Mn", 0.4911, 0.4197, 0.0, -4.37], ["Mn", 0.9911, 0.9196, 0.0, 4.37], ["Sn", 0.0164, 0.5433, 0.0, 0.0], ["Sn", 0.5164, 0.0433, 0.0, 0.0], ["Cl", 0.0904, 0.7754, -1.737, 0.03], ["Cl", 0.5904, 0.2754, -1.737, -0.03], ["Cl", 0.2394, 0.1619, 0.0, 0.0], ["Cl", 0.3359, 0.5967, 0.0, -0.02], ["Cl", 0.7394, 0.6619, 0.0, 0.0], ["Cl", 0.8359, 0.0967, 0.0, 0.02], ["Cl", 0.0904, 0.7754, 1.737, 0.03], ["Cl", 0.5904, 0.2754, 1.737, -0.03]], "relaxed_in": "r²SCAN+U+rVV10 (U = 1.7 eV on Mn)"}, "bulk_crystal": {"cell": {"a": 8.739, "b": 7.239, "c": 4.976}, "sites": [["Mn", "2a", 0, 0.0685, 0], ["Sn", "2a", 0, 0.4854, 0.3723], ["Cl", "2a", 0, 0.0684, 0.5059], ["Cl", "2a", 0, 0.7374, -0.0065], ["Cl", "4b", 0.1943, 0.3158, 0.0275]], "relaxed_in": "r²SCAN+U+rVV10 (U = 1.7 eV on Mn)", "starting_structure": "a calculated one from the Alexandria database"}}, "values": {"exfoliation_energy_meV_per_Å2": 16.3, "exfoliation_energy_meV_per_atom": 98, "exfoliation_energy_without_relaxing_the_layer_meV_per_Å2": 19.7, "layer_band_gap_eV": 4.18, "layer_gap_is_direct": true, "layer_valence_top_at": "k = (0.5, −0.5)", "layer_conduction_bottom_at": "k = (0.5, −0.5)", "layer_band_gap_hse06_eV": 4.77, "layer_band_gap_with_spin_orbit_eV": 4.05, "layer_ionisation_energy_eV": 6.99, "layer_electron_affinity_eV": 2.81, "layer_magnetic_order": "antiferromagnetic", "layer_thickness_between_outermost_nuclei_Å": 3.47, "layer_strain_when_freed_percent": {"least": -1.1, "greatest": 1.2}, "layer_spacing_in_the_crystal_Å": 4.37, "shortest_contact_between_layers_Å": 3.13}, "ground_state": {"method": "r²SCAN+U+rVV10", "program": "dft", "energy_above_hull_meV_per_atom": 78, "magnetic_order": "antiferromagnetic"}, "notes_on_the_results": {"notes": ["Where the edges lie is less sure than the gap, since other valleys may come close.", "In HSE06, by the DFT code, at the same positions and without spin–orbit coupling, the layer's gap is 4.77 eV. The crystal's gap in HSE06 is 4.14 eV.", "In the DFT code's r²SCAN+U+rVV10, the layer's gap is 4.05 eV with spin–orbit coupling and 4.18 eV without. The run with the coupling was started with the spins along the layer's normal.", "The cell given is the layer's magnetic one, with 2 times the area of its chemical cell.", "The shortest contact between the crystal's layers is Sn–Cl, which may be partly a chemical bond, unlike those in the van der Waals crystals of our tests.", "The remaining notes are on the crystal's structure and ground state.", "The crystal's relaxation moved far from the starting structure."]}, "run_times": {"this_property": ["r²SCAN+U+rVV10 single point, 6 runs (24 atoms, 36 k-points, spin-polarised): 19 to 32 s each on 16 vCPUs (Intel Xeon), summing to 2.5 min.", "r²SCAN+U+rVV10 single point, 3 runs (12 atoms, 9 k-points, spin-polarised, cell with vacuum): 34 to 49 s each on 4 vCPUs (Intel Xeon), summing to 2.0 min.", "r²SCAN+U+rVV10 relaxation in a fixed cell, 10 runs (12 atoms, 9 k-points, spin-polarised, cell with vacuum): from 14 s (7 steps) to 46 s (6 steps) on 16 vCPUs, summing to 4.7 min.", "r²SCAN+U+rVV10 single point with band energies, 5 runs (12 atoms, spin-polarised, cell with vacuum): from 25 s (6 k-points, bands at 11 k-points) to 95 s (9 k-points, bands at 37 k-points) on 16 vCPUs (Intel Xeon), summing to 4.7 min.", "HSE06 single point with band energies, 2 runs (spin-polarised): 33 s (12 atoms, 4 k-points, bands at 3 k-points, cell with vacuum) and 60 s (24 atoms, 3×3×3 k-mesh, bands at 5 k-points) on 32 vCPUs (Intel Xeon).", "r²SCAN+U+rVV10+SOC single point with band energies, 2 runs (12 atoms, 6 k-points, cell with vacuum): 54 s (bands at 11 k-points) and 74 s (with a search for the band edges over many further k-points) on 16 vCPUs (Intel Xeon).", "Together these used 4.7 vCPU-hours."]}}